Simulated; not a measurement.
{"formula": "Co0.733Rh0.267Ga", "space_group": "Pm-3m", "property": "random alloy", "of": {"alloy": "Co1-xRhxGa", "x": 0.267}, "method": {"name": "r²SCAN on a special quasirandom cell of 60 atoms, at 0 K and without the entropy of mixing", "program": "The DFT code, and icet 4.0 for the arrangement", "known_error": "We have no test on such alloys, and in our tests on eight alloys of two metals, the mixing energy missed the measured or fitted one by 17 meV per atom on average, and by 48 in Cu–Au."}, "notes": ["The cell's spins were started in the antiferromagnetic order that was found for CoGa. No other start was tried, so a lower state may exist, and a real alloy's spins may be disordered. The mixing energy is taken from each end member's own lowest state, which for RhGa has no moments.", "In our tests on metals, r²SCAN made strong magnets' moments 14% too large on average, and gave moments to many that have no magnetic order, which can also shift a mixing energy.", "The distances are means over each shared site's 8 nearest atoms.", "The formation energy is relative to ferromagnetic fcc Co (lower in r²SCAN than its usual form), fcc Rh and α-Ga.", "r²SCAN puts the magnetic metals Cr, Fe and Co too low in energy beside many of their compounds, so one that has been made can seem unstable, most of all where that element is among its competing phases. In our tests, the formation energies of CoSb, Co₂P, Zr₂Co, HfCo₂, FeGe, FeSi and Cr₃Si lay about 0.1 to 0.2 eV per atom above measured ones, but those of Pt's alloys with Cr or Fe (CrPt₃, FePt, FePt₃ and Fe₃Pt) lay about as far below."], "structure": {"cell": {"a": 2.904}, "sites": [[{"Co": 0.733, "Rh": 0.267}, "1a", 0, 0, 0], ["Ga", "1b", 0.5, 0.5, 0.5]], "relaxed_in": "r²SCAN", "starting_structure": "one between the relaxed CoGa and RhGa, both begun in the structure of CoGa, which is a measured one from the Crystallography Open Database"}, "values": {"mixing_energy_meV_per_atom": 12.3, "interaction_parameter_eV_per_shared_site": 0.126, "formation_energy_eV_per_atom": -0.32, "net_spin_moment_μB_per_atom": null, "mean_sizes_of_spin_moments_in_atomic_spheres_μB": {"Co": 0.87, "Rh": 0.07}, "density_g_per_cm3": 9.52, "volume_Å3_per_atom": 12.24, "volume_above_vegards_law_percent": 0.9, "mean_nearest_neighbour_distances_Å": {"Co–Ga": 2.5, "Rh–Ga": 2.55}}, "ground_state": {"method": "r²SCAN", "program": "dft", "energy_above_hull_meV_per_atom": 12}, "notes_on_the_results": {"notes": ["The mixing energy takes the end members on the cell's own k-points, and would be 12.4 meV per atom with them on their usual meshes. In our tests on small cells of metals, the k-points left errors of up to 4 meV per atom in the mixing energy.", "The cell's net moment of 0.01 μB per atom doesn't count as a value, since it depends on how this one arrangement shares the atoms between the two directions of spin.", "The structure is the supercell's average, in CoGa's symmetry, and the atoms lie up to 0.11 Å from its sites. A learned potential took the relaxation's first steps, and DFT finished it."]}, "run_times": {"this_property": ["r²SCAN single point, 8 runs: from 3 s (2 atoms, 500 k-points, spin-polarised) to 40 s (8 atoms, 864 k-points, spin-polarised, light settings) on 4 vCPUs, summing to 88 s.", "r²SCAN relaxation, 6 runs (spin-polarised): from 5 s (2 atoms, 3,456 k-points, 5 steps) to 57 s (4 atoms, 4,320 k-points, 5 steps) on 4 vCPUs, summing to 2.3 min.", "r²SCAN single point with band energies (4 atoms, 4,536 k-points, bands at 369 k-points, spin-polarised): 20 s on 16 vCPUs (Intel Xeon).", "The learned potential PET-MAD, first guess at the structure, which DFT may not use (2 atoms): 13 s on 4 vCPUs (AMD EPYC).", "r²SCAN single point, 5 runs (2 atoms): from 4 s (500 k-points, spin-polarised) to 42 s (4,320 k-points) on 4 vCPUs (AMD EPYC), summing to 59 s.", "r²SCAN single point, 2 runs (spin-polarised): 27 s (4 atoms, 2,160 k-points) and 7.1 min (60 atoms, 144 k-points) on 16 vCPUs (AMD EPYC).", "r²SCAN relaxation, 2 runs (2 atoms): 7 s (3,456 k-points, 5 steps) and 10 s (8,788 k-points, 4 steps) on 4 vCPUs (AMD EPYC).", "r²SCAN relaxation (60 atoms, 60 k-points, spin-polarised, 4 steps): 7.5 min on 16 vCPUs (AMD EPYC).", "r²SCAN single point with band energies (2 atoms, 1,458 k-points, bands at 288 k-points): 6 s on 4 vCPUs (AMD EPYC).", "The learned potential PET-OMat, relaxations of the shaken end members, with the choice of their supercell (60 atoms): 16 s on 4 vCPUs (AMD EPYC).", "icet and the learned potential PET-OMat, search for a special quasirandom structure, and its relaxation to start DFT from (60 atoms): 23 s on 4 vCPUs (AMD EPYC).", "Together these used 4.5 vCPU-hours.", "Its runs, timed or not, include those on its pure end members."]}}